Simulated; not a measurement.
{"formula": "Hf5Zn", "space_group": "P4/mmm", "property": "relaxed structure and formation energy", "method": {"name": "r²SCAN", "program": "dft", "known_error": "On alloys and other crystals with few anions or none in our tests, it missed measured formation enthalpies by 0.05 eV per atom and volumes by 1.5% on average. Its competing phases and elements may have used any of our builds. Put on one zero, their energies agreed within 0.13 meV per atom in nine of ten, but about one magnetic run in fifty ended in another state."}, "notes": ["A learned potential took the relaxation's first steps, and DFT finished it. No distortion of lower symmetry was looked for, except any that an order of spins or orbitals brings, so the crystal may be unstable against one.", "The values with spin–orbit coupling rest on a further run, with no atom moved. All the others leave it out.", "The hull is built from a list of measured and predicted phases of these elements, in the same method. Most of those were relaxed by a learned potential and then loosely by DFT, which in a few left the potential's cell as it was.", "In our tests the cohesive energies of 22 transition metals missed by 0.4 eV per atom on average, and a compound carries its elements' errors in proportion.", "The states at the Fermi level are averaged over about 0.1 eV.", "A label such as Hf1 counts that element's sites, in the structure's order.", "The formation energy is relative to hcp Hf and hcp Zn.", "Our list of phases has no other structure of this formula, so none was compared."], "structure": {"cell": {"a": 3.191, "c": 12.372}, "sites": [["Hf", "1a", 0, 0, 0], ["Hf", "2g", 0, 0, 0.3551], ["Hf", "2h", 0.5, 0.5, 0.1821], ["Zn", "1d", 0.5, 0.5, 0.5]], "relaxed_in": "r²SCAN", "before_relaxation": {"source": "a calculated one from the Alexandria database", "space_group": "P4/mmm", "cell": {"a": 3.199, "c": 12.407}, "sites": [["Hf", "1a", 0, 0, 0], ["Hf", "2g", 0, 0, 0.3529], ["Hf", "2h", 0.5, 0.5, 0.1801], ["Zn", "1d", 0.5, 0.5, 0.5]]}}, "values": {"formation_energy_eV_per_atom": -0.052, "energy_above_hull_meV_per_atom": 49, "cohesive_energy_eV_per_atom": 5.6, "band_gap_eV": 0.0, "states_at_fermi_level_per_eV_per_atom": 1.12, "unenhanced_sommerfeld_coefficient_mJ_per_K2_per_mol_of_atoms": 2.65, "density_g_per_cm3": 12.62, "volume_Å3_per_atom": 21.0, "magnetic_order": "none", "formation_energy_with_spin_orbit_eV_per_atom": -0.054, "band_gap_with_spin_orbit_eV": 0.0, "states_at_fermi_level_with_spin_orbit_per_eV_per_atom": 1.12, "dimensions_of_bonding": 3, "is_polar": false, "nearest_neighbours_Å": {"Hf–Zn": 2.88, "Hf–Hf": 3.11}, "neighbours": {"Hf1": "12 Hf at 3.19 Å [cuboctahedron]", "Hf2": "4 Zn at 2.88 Å and 9 Hf (4 at 3.11, 4 at 3.19 and 1 at 3.59 Å)", "Hf3": "12 Hf (4 at 3.11 and 8 at 3.19 Å) [cuboctahedron]", "Zn": "8 Hf at 2.88 Å and 4 Zn at 3.19 Å [distorted cuboctahedron]"}, "lowest_mixture_of_other_formulas": [{"formula": "Hf2Zn", "space_group": "I4/mmm", "share_of_atoms": 0.5, "formation_energy_eV_per_atom": -0.202, "structure_is_from": "the Materials Project"}, {"formula": "Hf", "share_of_atoms": 0.5}], "energy_above_that_mixture_meV_per_atom": 49}, "notes_on_the_results": {"notes": ["No lower state came from starting with parallel or opposed spins."]}, "run_times": {"relaxation_and_ground_state": ["The learned potential PET-MAD, first guess at the structure, which DFT may not use (6 atoms): 9 s on 4 vCPUs (Intel Xeon).", "r²SCAN single point, 16 runs: from 8 s (6 atoms, 256 k-points, light settings) to 36 s (12 atoms, 128 k-points, spin-polarised, light settings) on 4 vCPUs (AMD EPYC), summing to 5.2 min.", "r²SCAN relaxation (6 atoms, 288 k-points, 5 steps): 17 s on 4 vCPUs (AMD EPYC).", "r²SCAN single point with band energies (6 atoms, 392 k-points, bands at 198 k-points): 23 s on 4 vCPUs (AMD EPYC).", "r²SCAN single point with density of states (6 atoms, 243 k-points, 1,944-point k-mesh for the density of states): 13 s on 4 vCPUs (AMD EPYC).", "r²SCAN+SOC single point with density of states (6 atoms, 243 k-points, 1,944-point k-mesh for the density of states): 27 s on 16 vCPUs (AMD EPYC).", "Together these used 32 vCPU-minutes."]}}